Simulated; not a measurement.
{"material": "amorphous SiO₂/largely crystalline HfO₂ with an oxide layer of 75% V and 25% La", "family": "dipole layers between amorphous silica and largely crystalline hafnia", "design": {"dopant": "La", "codopant": "V", "share": 75}, "added_cations_1e14_per_cm2": {"La": 1.81, "V": 5.44}, "method": "Learned potentials made this structure. NEP89 quenched the two films, and PET-MAD relaxed them, and then, with every mass set to 25 u, melted the middle of the stack at 5000 K, held it at 3200 K for 4.5 ps, cooled it to 1400 K in 9 ps and then to 100 K, and relaxed it. r²SCAN at 500 eV (PAW, Γ point, dipole correction) then relaxed it for up to 12 steps, towards 0.12 eV/Å. Atoms tagged 0 stayed where the potentials put them, and those tagged 2 moved as one body. The undoped stacks' and crystalline oxides' values were calculated beforehand in the DFT code, with the same PAW files. A threshold shift is the vacuum step of a blank, which is the same stack with a layer of HfO₂, less this stack's.", "check_against_measurements": "This method missed its check: for six elements, differences between mean shifts were 0.32 V off, where 0.25 was allowed and predicting no change gives 0.44. That supports a large change's direction, and not its size. The other quantities are unchecked. No measured shift was compared for V.", "limits": "There is no silicon channel, gate metal or fixed charge, and the layer was put at the interface by hand. The potentials have no explicit long-range electrostatics. PET-MAD's energies favour large dipoles more than r²SCAN's do, so it probably exaggerates differences between layers. The slab's free faces can set its gap. The melt's height is fixed by an assumed volume for each oxide, which the added thickness mostly repeats.", "note": "This is one small glass. Its step scatters from glass to glass by 0.6 to 1.2 V, depending on the layer, so only the mean of many is a prediction. A state's shares are as the DFT code divides it among the atoms, and another division would give other shares.", "zero_of_the_shifts": "The blank only adds HfO₂ to HfO₂, which should shift nothing, yet its vacuum step lies 0.26 ± 0.05 V from that of the stack with no layer, for an unknown cause. So the zero of these shifts is unsure by about that much, and those from the blank were mostly more negative than the measured ones.", "threshold_shift_of_all_cells_V": {"mean": -0.343, "standard_error": 0.073, "cells": 127, "mean_from_the_stack_with_no_layer": -0.077}, "r2SCAN": {"vacuum_step_hafnia_less_silica_eV": -1.295, "slab_gap_eV": 1.879, "highest_filled_state_shares": {"O": 0.93, "Si": 0.0, "Hf": 0.04, "V": 0.02, "La": 0.01}, "lowest_empty_state_shares": {"O": 0.23, "Si": 0.01, "Hf": 0.01, "V": 0.75, "La": 0.0}, "threshold_shift_V": -0.546, "largest_force_left_eV_per_angstrom": 0.087, "dopants": {"La": {"effective_coordination_number": 4.69, "oxygen_bond_angstrom": 2.37, "share_of_its_oxygens_on_Si": 0.5, "share_of_its_oxygens_on_Hf": 0.4}, "V": {"effective_coordination_number": 3.84, "oxygen_bond_angstrom": 1.723, "share_of_its_oxygens_on_Si": 0.23, "share_of_its_oxygens_on_Hf": 0.5}}, "Si_O_Si_bridges": 42, "oxygens_on_one_Si": 12, "O_O_bonds": 0}, "structure_from_the_learned_potentials": {"cell_angstrom": [10.5, 10.5, 30.0], "elements": "O Si O Si O O Si Si O Si O Si O O O O Si O O O O Si Si O O O Si O O O O O Si O O O O Si O O O O Si O O Si Si Si O O O Si O O Si O O O O O O Si Si O O O O O Si Si Si Si O Hf O O Hf O O O Hf Hf O O O Hf O Hf O Hf O O Hf O O O O Hf O O O O O Hf Hf O O Hf Hf O O Hf Hf O Hf O O Hf O O O O O O O O Hf O Hf O Hf O O O O O O Hf O O O Hf Hf Hf V O O O V O O O O V La O O O O V V O La V O O O O O O", "tags": "00111000011111000101011110011001010101110110101111110011011000000000001111222222211212111121222212111111212122222222212111122221112212121111211111111111111111111111111111", "positions_angstrom": [[10.264, 2.8, 5.409], [2.263, 7.018, 6.953], [4.854, 6.769, 11.966], [4.34, 1.23, 11.642], [2.54, 6.697, 11.001], [3.798, 2.827, 8.198], [10.419, 5.594, 7.449], [8.931, 3.667, 5.918], [3.517, 6.931, 5.95], [6.125, 7.818, 11.986], [5.268, 0.312, 10.718], [4.291, 3.181, 9.717], [7.429, 4.118, 11.692], [3.918, 8.848, 9.794], [2.628, 7.058, 8.534], [5.298, 7.05, 7.774], [6.586, 6.3, 8.366], [5.514, 2.156, 12.419], [7.691, 7.498, 8.431], [8.946, 6.17, 10.384], [1.378, 5.684, 6.77], [9.452, 1.747, 11.257], [10.422, 6.241, 15.824], [9.116, 2.556, 9.881], [10.38, 0.497, 10.76], [4.754, 1.205, 6.257], [3.985, 2.627, 6.594], [6.33, 8.492, 10.474], [9.35, 7.492, 15.632], [5.816, 10.239, 8.227], [1.142, 0.468, 6.039], [6.102, 8.971, 13.064], [9.658, 3.0, 8.479], [3.719, 6.414, 15.27], [2.437, 2.69, 6.045], [1.266, 1.086, 14.058], [10.167, 6.987, 8.225], [7.568, 5.623, 11.067], [4.009, 4.662, 10.322], [5.774, 5.23, 19.237], [7.506, 3.908, 5.131], [1.446, 8.81, 10.572], [5.369, 9.56, 9.716], [3.308, 9.922, 7.349], [7.828, 1.485, 11.645], [5.055, 7.336, 6.187], [0.307, 9.712, 9.884], [9.049, 7.389, 9.299], [6.473, 5.682, 9.853], [3.471, 0.36, 12.668], [9.432, 8.849, 9.836], [3.702, 5.737, 11.512], [1.452, 8.335, 6.445], [1.031, 9.946, 8.446], [2.626, 7.896, 9.934], [5.895, 2.859, 9.954], [5.306, 8.948, 5.963], [3.446, 2.183, 10.703], [7.322, 6.731, 12.212], [5.923, 6.235, 5.321], [10.247, 4.506, 8.631], [1.723, 9.815, 7.024], [6.281, 4.722, 5.892], [6.855, 5.044, 7.382], [4.933, 3.802, 5.964], [8.547, 2.899, 7.3], [9.44, 5.187, 6.227], [0.447, 2.175, 7.894], [0.943, 2.064, 6.324], [4.836, 10.209, 6.922], [0.814, 0.715, 17.36], [6.724, 2.675, 11.361], [3.28, 8.343, 17.376], [0.704, 8.067, 18.535], [0.617, 6.39, 24.805], [0.612, 8.831, 24.867], [9.366, 2.443, 24.444], [2.363, 6.439, 22.847], [4.112, 6.388, 24.804], [2.364, 1.191, 22.863], [2.363, 7.685, 24.436], [7.663, 4.152, 19.434], [10.059, 1.552, 16.8], [9.363, 9.164, 23.054], [6.453, 0.725, 18.979], [5.866, 2.443, 24.444], [3.882, 2.507, 20.276], [5.692, 1.374, 20.691], [3.883, 0.188, 18.609], [2.54, 6.975, 20.815], [5.86, 6.443, 22.846], [5.937, 0.968, 16.49], [0.616, 5.026, 23.328], [2.364, 3.909, 23.047], [7.614, 8.832, 24.869], [0.614, 3.588, 24.863], [7.693, 0.065, 21.163], [9.364, 7.687, 24.437], [5.692, 8.667, 18.624], [4.077, 0.076, 21.244], [6.845, 2.908, 20.7], [9.339, 2.934, 19.801], [7.473, 3.27, 17.717], [9.155, 6.824, 20.688], [4.114, 10.278, 23.345], [0.619, 10.446, 21.252], [9.366, 6.439, 22.85], [7.828, 1.45, 17.227], [7.615, 10.279, 23.347], [5.865, 3.914, 23.05], [7.615, 1.146, 24.822], [2.364, 2.441, 24.445], [0.614, 10.278, 23.345], [9.368, 3.909, 23.045], [7.617, 5.026, 23.326], [0.617, 1.144, 24.821], [4.112, 8.83, 24.865], [9.57, 1.134, 20.701], [4.115, 1.144, 24.82], [2.191, 0.865, 16.498], [4.061, 5.367, 21.221], [4.008, 1.437, 14.903], [2.321, 8.819, 19.623], [5.865, 9.168, 23.057], [7.618, 3.588, 24.859], [5.864, 1.195, 22.863], [5.863, 7.686, 24.436], [2.77, 6.096, 19.099], [7.566, 9.479, 19.267], [7.375, 7.899, 20.63], [4.114, 5.025, 23.328], [2.363, 9.164, 23.054], [7.599, 5.434, 21.224], [9.365, 1.19, 22.864], [8.981, 0.413, 18.932], [7.612, 6.391, 24.8], [5.215, 8.762, 15.603], [2.346, 1.017, 20.624], [0.828, 5.118, 21.215], [4.156, 3.357, 17.581], [4.113, 3.586, 24.861], [3.799, 4.352, 19.248], [4.13, 1.533, 16.982], [5.815, 6.555, 20.769], [4.037, 9.008, 18.889], [7.935, 9.641, 16.955], [0.857, 2.49, 21.034], [1.625, 3.828, 18.948], [3.752, 8.146, 15.693], [9.731, 4.84, 15.744], [0.32, 9.587, 17.085], [1.222, 0.912, 18.9], [3.122, 4.979, 12.842], [0.401, 3.919, 20.045], [10.013, 2.823, 14.704], [7.986, 1.817, 15.22], [1.037, 6.355, 14.557], [0.564, 7.476, 20.546], [4.345, 7.953, 20.575], [2.715, 0.443, 14.301], [2.504, 5.407, 14.441], [9.434, 5.325, 19.405], [6.463, 0.389, 14.242], [9.285, 9.182, 16.013], [2.691, 9.191, 14.766], [0.723, 6.679, 17.169], [10.086, 2.566, 12.435], [9.245, 8.166, 18.982], [9.118, 9.943, 14.608], [2.159, 4.032, 15.178]]}, "structure_after_r2SCAN": {"cell_angstrom": [10.5, 10.5, 30.0], "elements": "O Si O Si O O Si Si O Si O Si O O O O Si O O O O Si Si O O O Si O O O O O Si O O O O Si O O O O Si O O Si Si Si O O O Si O O Si O O O O O O Si Si O O O O O Si Si Si Si O Hf O O Hf O O O Hf Hf O O O Hf O Hf O Hf O O Hf O O O O Hf O O O O O Hf Hf O O Hf Hf O O Hf Hf O Hf O O Hf O O O O O O O O Hf O Hf O Hf O O O O O O Hf O O O Hf Hf Hf V O O O V O O O O V La O O O O V V O La V O O O O O O", "tags": "00111000011111000101011110011001010101110110101111110011011000000000001111222222211212111121222212111111212122222222212111122221112212121111211111111111111111111111111111", "positions_angstrom": [[10.264, 2.8, 5.409], [2.263, 7.018, 6.953], [4.896, 6.758, 11.93], [4.42, 1.213, 11.668], [2.581, 6.672, 11.006], [3.798, 2.827, 8.198], [10.419, 5.594, 7.449], [8.931, 3.667, 5.918], [3.517, 6.931, 5.95], [6.162, 7.805, 11.966], [5.327, 0.304, 10.717], [4.323, 3.154, 9.711], [7.466, 4.109, 11.674], [3.931, 8.846, 9.808], [2.628, 7.058, 8.534], [5.298, 7.05, 7.774], [6.586, 6.3, 8.366], [5.584, 2.159, 12.422], [7.691, 7.498, 8.431], [8.969, 6.172, 10.376], [1.378, 5.684, 6.77], [9.494, 1.728, 11.261], [10.79, 5.966, 15.917], [9.151, 2.554, 9.896], [10.401, 0.477, 10.755], [4.754, 1.205, 6.257], [3.985, 2.627, 6.594], [6.359, 8.482, 10.458], [9.689, 7.184, 15.727], [5.816, 10.239, 8.227], [1.142, 0.468, 6.039], [6.146, 8.959, 13.043], [9.658, 3.0, 8.479], [4.13, 6.236, 15.17], [2.437, 2.69, 6.045], [1.543, 0.896, 14.19], [10.167, 6.987, 8.225], [7.6, 5.618, 11.06], [4.05, 4.658, 10.25], [6.154, 4.884, 19.326], [7.506, 3.908, 5.131], [1.446, 8.775, 10.567], [5.386, 9.551, 9.716], [3.308, 9.922, 7.349], [7.869, 1.473, 11.643], [5.055, 7.336, 6.187], [0.319, 9.692, 9.88], [9.052, 7.392, 9.293], [6.496, 5.682, 9.853], [3.636, 0.316, 12.736], [9.435, 8.848, 9.831], [3.765, 5.709, 11.464], [1.452, 8.335, 6.445], [1.031, 9.946, 8.446], [2.644, 7.878, 9.941], [5.933, 2.836, 9.941], [5.306, 8.948, 5.963], [3.509, 2.16, 10.73], [7.354, 6.719, 12.21], [5.923, 6.235, 5.321], [10.247, 4.506, 8.631], [1.723, 9.815, 7.024], [6.281, 4.722, 5.892], [6.855, 5.044, 7.382], [4.933, 3.802, 5.964], [8.547, 2.899, 7.3], [9.44, 5.187, 6.227], [0.447, 2.175, 7.894], [0.943, 2.064, 6.324], [4.836, 10.209, 6.922], [1.211, 0.389, 17.424], [6.768, 2.667, 11.345], [3.682, 7.989, 17.402], [1.128, 7.743, 18.632], [1.008, 6.066, 24.897], [1.002, 8.508, 24.959], [9.757, 2.12, 24.536], [2.753, 6.116, 22.938], [4.503, 6.065, 24.895], [2.754, 0.868, 22.954], [2.753, 7.362, 24.527], [8.04, 3.818, 19.504], [10.453, 1.229, 16.874], [9.754, 8.84, 23.145], [6.854, 0.368, 19.044], [6.256, 2.12, 24.536], [4.25, 2.154, 20.348], [6.101, 1.0, 20.772], [4.314, -0.182, 18.667], [2.961, 6.651, 20.896], [6.251, 6.12, 22.938], [6.319, 0.696, 16.54], [1.006, 4.703, 23.42], [2.754, 3.586, 23.139], [8.005, 8.508, 24.96], [1.005, 3.265, 24.955], [8.059, -0.262, 21.247], [9.754, 7.364, 24.529], [6.114, 8.314, 18.627], [4.472, -0.261, 21.336], [7.168, 2.588, 20.749], [9.7, 2.609, 19.941], [7.891, 2.932, 17.793], [9.566, 6.484, 20.762], [4.504, 9.955, 23.436], [1.003, 10.112, 21.336], [9.757, 6.116, 22.942], [8.224, 1.119, 17.268], [8.006, 9.956, 23.439], [6.256, 3.591, 23.141], [8.006, 0.823, 24.913], [2.755, 2.118, 24.537], [1.004, 9.955, 23.437], [9.758, 3.586, 23.137], [8.008, 4.702, 23.418], [1.008, 0.821, 24.913], [4.502, 8.506, 24.957], [9.947, 0.801, 20.803], [4.506, 0.82, 24.912], [2.582, 0.553, 16.54], [4.455, 5.041, 21.312], [4.369, 1.196, 14.988], [2.753, 8.485, 19.692], [6.256, 8.844, 23.149], [8.008, 3.265, 24.951], [6.255, 0.872, 22.954], [6.254, 7.362, 24.527], [3.15, 5.75, 19.194], [7.985, 9.137, 19.323], [7.772, 7.554, 20.683], [4.504, 4.702, 23.42], [2.753, 8.841, 23.146], [8.001, 5.095, 21.308], [9.755, 0.867, 22.956], [9.397, 0.083, 19.034], [8.003, 6.068, 24.891], [5.569, 8.579, 15.614], [2.743, 0.662, 20.704], [1.195, 4.772, 21.305], [4.536, 3.027, 17.673], [4.504, 3.263, 24.953], [4.191, 4.005, 19.346], [4.52, 1.211, 17.071], [6.23, 6.204, 20.863], [4.467, 8.634, 18.906], [8.342, 9.346, 17.049], [1.244, 2.141, 21.102], [1.978, 3.504, 19.021], [4.121, 7.93, 15.69], [10.123, 4.555, 15.82], [0.733, 9.263, 17.171], [1.672, 0.583, 18.95], [3.283, 4.86, 12.774], [0.776, 3.574, 20.136], [10.336, 2.567, 14.754], [8.358, 1.517, 15.265], [1.391, 6.152, 14.652], [0.981, 7.131, 20.626], [4.784, 7.608, 20.585], [3.0, 0.25, 14.417], [2.851, 5.231, 14.438], [9.822, 4.994, 19.478], [6.677, 0.339, 14.219], [9.693, 8.873, 16.103], [3.019, 8.982, 14.795], [1.106, 6.367, 17.256], [10.143, 2.489, 12.47], [9.668, 7.84, 19.075], [9.604, 9.663, 14.722], [2.592, 3.839, 15.177]]}, "run_times": ["melt and quench of 2 cells with the learned potential PET-MAD, 64 runs (170 atoms): 3,049 to 9,246 s each on 4 vCPUs (AMD EPYC).", "r²SCAN relaxation, 128 runs (170 atoms): 120 to 1,245 s each on 16 vCPUs (AMD EPYC, Intel Xeon).", "HSE06 single point, 4 runs (170 atoms): 857 to 1,393 s each on 16 vCPUs (AMD EPYC, Intel Xeon)."]}